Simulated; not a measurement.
{"formula": "HfCuGe", "space_group": "I4/mmm", "property": "vacancy", "of": {"defect": "Hf vacancy", "charge": 0}, "method": {"name": "r²SCAN supercell, relaxed in a fixed cell", "program": "dft", "known_error": "In 25 pure metals the vacancy's energy was 0.3 eV from the measured one on average and up to 1.1 eV off; no alloy or metallic compound was checked, and of magnetic compounds only two oxides, whose O vacancies were 0.3 and 0.9 eV too high."}, "notes": ["It is in a supercell of 54 atoms that repeats every 10.4 Å.", "In the compound the chemical potential of Hf is at most its element's, and wherever it is lower, the vacancy costs less by as much.", "The values leave out spin–orbit coupling."], "caution": "Some of these results are doubtful; see the notes after them.", "values": {"formation_energy_with_its_atom_put_in_its_element_eV": 3.68, "the_same_with_no_atom_moved_eV": 3.93, "element_as": "hcp Hf (space group P6_3/mmc)", "change_of_net_moment_muB": 0.0}, "structure": {"cell": {"a": 3.766, "c": 13.452}, "sites": [["Hf", "4e", 0, 0, 0.1692], ["Cu", "4c", 0, 0.5, 0], ["Ge", "4e", 0, 0, 0.3728]], "relaxed_in": "r²SCAN", "starting_structure": "a calculated one from the Materials Project"}, "ground_state": {"method": "r²SCAN", "program": "dft", "energy_above_hull_meV_per_atom": 0, "magnetic_order": "none"}, "notes_on_the_results": {"notes": ["The energy with no atom moved is rough, since it adds the gain by relaxing as found on the relaxation's coarser k-points.", "Relaxing moves the nearest atoms: 5 Ge by 0.11 Å inwards; 4 Cu by 0.03 Å outwards.", "The final run's finer k-points raised the vacancy's energy by 0.13 eV, which is included. A learned potential (PET-OMat) gave DFT its first guess, and found no other low minimum by pushing the atoms around this vacancy."]}, "run_times": {"this_property": ["The learned potential PET-OMat, relaxations of a supercell with a vacancy (53 atoms, 1 defect position): 20 s on 16 vCPUs (AMD EPYC).", "r²SCAN relaxation in a fixed cell, 2 runs (16 k-points, 4 steps): 26 s (54 atoms) and 29 s (53 atoms) on 16 vCPUs (AMD EPYC).", "r²SCAN single point, 3 runs (53 atoms): from 38 s (16 k-points, spin-polarised) to 1.9 min (192 k-points) on 16 vCPUs (AMD EPYC), summing to 3.2 min.", "r²SCAN single point, 3 runs: from 7 s (6 atoms, 144 k-points) to 58 s (53 atoms, 16 k-points) on 4 vCPUs, summing to 85 s.", "Together these used 77 vCPU-minutes.", "Its runs, timed or not, include those on the perfect crystal, but not any shared ones behind its element's energy."]}}